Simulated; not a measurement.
{"formula": "ZrGeO4", "space_group": "I4_1/a", "property": "relaxed structure and ground state", "method": {"name": "optB86b-vdW", "program": "VASP 6.6.1", "in_general": "The crystal is relaxed with density functional theory in VASP, a plane-wave PAW code, using optB86b-vdW, a nonlocal van der Waals functional, with spin. DFT starts from a learned potential's guess (PET-MAD or PET-OMat) where that lies near the starting structure, and from the starting structure too where the guess goes far. A few collinear magnetic orders are tried wherever a moment survives, and the relaxation keeps the starting symmetry unless such an order lowers it. All this is at 0 K, for perfectly ordered crystals, without zero-point energy, spin–orbit coupling or a Hubbard U. VASP gives the energies, forces and stresses, and our own optimiser moves the atoms and the cell, with the stress corrected for the finite cutoff."}, "values": {"volume_Å3_per_atom": 10.56, "density_g_per_cm3": 5.97, "formation_energy_eV_per_atom": -2.742, "band_gap_eV": 3.89, "least_direct_gap_eV": 4.0, "magnetic_order": "none"}, "structure": {"origin_choice": 2, "cell": {"a": 4.889, "c": 10.604}, "sites": [["Zr", "4a", 0, 0.25, 0.125], ["Ge", "4b", 0, 0.25, 0.625], ["O", "16f", 0.1736, 0.0174, 0.2926]], "relaxed_in": "optB86b-vdW", "starting_structure": "a measured one from the Crystallography Open Database", "before_relaxation": {"space_group": "I4_1/a", "origin_choice": 2, "cell": {"a": 4.866, "c": 10.55}, "sites": [["Zr", "4a", 0, 0.25, 0.125], ["Ge", "4b", 0, 0.25, 0.625], ["O", "16f", 0.1726, 0.0164, 0.2928]]}}, "measured": ["Measured at an unlisted temperature: a = 4.866 Å and c = 10.550 Å (Ennaciri et al., Materials Research Bulletin 19, 793, 1984; COD 1542115). The relaxed volume is 1.5% larger. In the measured cell, the relaxed fractional coordinates put every atom within 0.01 Å of its measured place."], "notes_on_the_results": {"notes": ["Relaxed ZrGeO₄: space group I4_1/a, 12 atoms in the primitive cell, 10.56 Å³ per atom, 5.97 g/cm³", "Neighbours: Zr has 8 O (4 at 2.15 and 4 at 2.27 Å) [ZrO₈ triangular dodecahedron]. Ge has 4 O at 1.79 Å [GeO₄ tetrahedron, angles 104 to 121°]. O has 1 Ge at 1.79 Å and 2 Zr at 2.15 and 2.27 Å. The shortest Zr–Ge distance is 3.46 Å, Zr–Zr 3.61 Å and Ge–Ge 3.61 Å.", "Formation energy: −2.742 eV per atom, from hcp Zr (space group P6_3/mmc), Ge (space group Fd-3m) and O₂ molecules.", "Magnetism: no moments survive from a start with parallel spins.", "Band gap (optB86b-vdW): 3.89 eV, indirect, from Γ to a point near k = (0.58, 0.13, 0.01). The least direct gap is 4.00 eV, at a point near k = (0.58, 0.1, 0.06). Here k is in the reciprocal axes of the conventional cell."]}, "run_times": {"this_calculation": ["VASP, optB86b-vdW single point, 2 runs (12 atoms): 39 s (36 k-points, spin-polarised, light settings) and 2.4 min (144 k-points) on 16 vCPUs (AMD EPYC).", "The learned potential PET-OMat, finite-difference Hessian to precondition DFT's relaxation (12 atoms): 18 s on 4 vCPUs (AMD EPYC).", "VASP, optB86b-vdW relaxation (12 atoms, 36 k-points, 3 steps): 1.8 min on 16 vCPUs (AMD EPYC).", "VASP, optB86b-vdW single point with band energies (12 atoms, 75 k-points, bands at 130 k-points): 2.4 min on 16 vCPUs (Intel Xeon).", "Together these used 2.0 vCPU-hours."]}}